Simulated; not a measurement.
{"formula": "NiSi3P4", "space_group": "I-42m", "property": "Seebeck coefficient against doping and temperature", "of": {"carriers": "holes"}, "method": {"name": "Boltzmann equation at a constant relaxation time, on r²SCAN's bands with spin–orbit coupling", "program": "The DFT code and BoltzTraP2 26.3.1", "known_error": "In our tests on 18 doped crystals with gaps under 1 eV in r²SCAN, it missed 76 measured coefficients by 24 μV/K in the median, and nine in ten by under 100."}, "notes": ["BoltzTraP2 interpolated the bands from 408 k-points that symmetry leaves distinct, and misses further points near the edges by about 1 meV.", "Each mass is that of one parabolic band with as many holes and the same conductivity or Seebeck coefficient. Those are of the holes alone, and count the undoped crystal's own among them.", "The values without an axis are for grains of all orientations side by side.", "While one sign of carrier conducts, the coefficient depends on how the relaxation time changes with energy, and not on its length. The second set of values has scattering in proportion to the density of states, which in doped crystals missed measurements by more, nearly always falling short, and sometimes had the wrong sign.", "Doping only moves the Fermi level in the static crystal's bands, which is crude at 10²¹ per cm³. Phonon drag and polarons are left out, and whether the crystal can be so doped or so heated isn't calculated."], "caution": "Some of these results are doubtful; see the notes after them.", "values": {"net_doping_per_cm3": [1e+18, 1e+19, 1e+20, 1e+21], "seebeck_coefficient_microvolt_per_K": {"300 K": [497, 303, 141, 68], "600 K": [196, 414, 255, 120], "900 K": [25, 141, 307, 159]}, "seebeck_coefficient_with_scattering_by_density_of_states_microvolt_per_K": {"300 K": [416, 225, 63, 28], "600 K": [166, 310, 146, 43], "900 K": [-9, 78, 195, 71]}, "seebeck_coefficient_by_axis_microvolt_per_K": {"a": {"300 K": [503, 308, 147, 71], "600 K": [152, 417, 263, 123], "900 K": [5, 123, 310, 161]}, "c": {"300 K": [487, 293, 129, 60], "600 K": [315, 406, 237, 111], "900 K": [85, 191, 298, 154]}}, "conductivity_over_relaxation_time_1e18_per_ohm_m_s": {"300 K": [0.077, 0.77, 6.8, 49], "600 K": [0.19, 0.62, 5.7, 45], "900 K": [1.4, 1.5, 5.0, 41]}, "conductivity_over_relaxation_time_by_axis_1e18_per_ohm_m_s": {"a": {"300 K": [0.074, 0.74, 6.8, 53], "600 K": [0.2, 0.64, 5.9, 50], "900 K": [1.6, 1.6, 5.3, 45]}, "c": {"300 K": [0.083, 0.82, 6.9, 39], "600 K": [0.15, 0.59, 5.3, 37], "900 K": [1.1, 1.2, 4.3, 33]}}, "undoped_seebeck_coefficient_microvolt_per_K": {"300 K": 135, "600 K": 46, "900 K": 11}, "undoped_seebeck_coefficient_with_scattering_by_density_of_states_microvolt_per_K": {"300 K": 233, "600 K": 47, "900 K": -19}, "undoped_seebeck_coefficient_by_axis_microvolt_per_K": {"a": {"300 K": -27, "600 K": -4, "900 K": -9}, "c": {"300 K": 648, "600 K": 197, "900 K": 71}}, "undoped_conductivity_over_relaxation_time_1e18_per_ohm_m_s": {"300 K": 0.00085, "600 K": 0.17, "900 K": 1.4}, "undoped_conductivity_over_relaxation_time_by_axis_1e18_per_ohm_m_s": {"a": {"300 K": 0.00097, "600 K": 0.19, "900 K": 1.6}, "c": {"300 K": 0.00062, "600 K": 0.13, "900 K": 1.0}}, "undoped_carriers_of_each_sign_per_cm3": {"300 K": 6300000000000000.0, "600 K": 1.5e+18, "900 K": 1.4e+19}, "fermi_level_below_the_valence_band_top_eV": {"300 K": [-0.08, -0.02, 0.07, 0.22], "600 K": [-0.19, -0.11, 0.02, 0.19], "900 K": [-0.22, -0.19, -0.06, 0.16]}, "conductivity_mass_in_electron_masses": {"300 K": [0.36, 0.37, 0.41, 0.58], "600 K": [0.47, 0.47, 0.5, 0.62], "900 K": [0.57, 0.57, 0.59, 0.69]}, "seebeck_mass_in_electron_masses": {"300 K": [1.0, 1.0, 1.2, 2.3], "600 K": [1.5, 1.5, 1.6, 2.2], "900 K": [1.9, 1.9, 1.9, 2.2]}, "highest_power_factor_over_relaxation_time_1e10_W_per_m_K2_s": {"300 K": 23, "600 K": 65, "900 K": 100}, "doping_at_that_power_factor_per_cm3": {"300 K": 8e+20, "600 K": 1e+21, "900 K": 1e+21}, "seebeck_coefficient_at_that_power_factor_microvolt_per_K": {"300 K": 75, "600 K": 122, "900 K": 159}, "with_a_coefficient_of_at_least_100_microvolt_per_K": {"highest_power_factor_over_relaxation_time_1e10_W_per_m_K2_s": {"300 K": 18}, "doping_at_that_power_factor_per_cm3": {"300 K": 3e+20}, "seebeck_coefficient_at_that_power_factor_microvolt_per_K": {"300 K": 100}}, "gap_of_these_bands_eV": 0.43}, "structure": {"cell": {"a": 5.17, "c": 10.368}, "sites": [["Ni", "2a", 0, 0, 0], ["Si", "2b", 0, 0, 0.5], ["Si", "4d", 0, 0.5, 0.25], ["P", "8i", 0.2412, 0.2412, 0.1186]], "relaxed_in": "r²SCAN", "starting_structure": "a measured one from the Crystallography Open Database"}, "ground_state": {"method": "r²SCAN", "program": "dft", "energy_above_hull_meV_per_atom": 0, "magnetic_order": "none"}, "notes_on_the_results": {"notes": ["The undoped crystal's own electrons and holes change the coefficient by 10 μV/K or more up to 10¹⁹ per cm³ at 600 K and up to 10²⁰ at 900 K, and the second set's often at heavier doping and lower temperature too. Those values hang on the gap, and on giving electrons and holes the same relaxation time. r²SCAN usually makes a gap too narrow. HSE06 gives these bands a gap of 0.90 eV.", "The bands have a gap of 0.43 eV, against a gap of 0.44 eV without spin–orbit coupling.", "Within 0.3 eV of their top, the valence bands have maxima at Γ (one valley, shared by 2 bands).", "The undoped values hang on the gap, and the coefficient above all on the assumption that electrons and holes have the same relaxation time. At 900 K the two sets disagree even in its sign, so the bands alone don't settle it. At 300 K they hold only for a perfect crystal, since a real one's defects can outnumber so few carriers.", "The highest power factor is sought among the dopings of 10¹⁷ to 10²¹ per cm³ that give the coefficient the carriers' own sign, and leave the Fermi level within 0.5 eV of the gap. At 900 K it is still rising at one of those limits. At 300 K its coefficient is under 100 μV/K in size, so the carriers' own conduction of heat would leave a poor thermoelectric.", "The remaining notes are on the crystal's structure and ground state.", "In r²SCAN, a gap as narrow as this crystal's is often half the real one, or less."]}, "run_times": {"this_property": ["r²SCAN+SOC single point with band energies, 4 runs (8 atoms, 128 k-points): from 9 s (bands at 30 k-points) to 31 s (bands at 248 k-points) on 16 vCPUs (AMD EPYC), summing to 68 s.", "BoltzTraP2, band interpolation and Boltzmann transport (8 atoms, 16 bands, 408 irreducible k-points): 17 s on 4 vCPUs (AMD EPYC).", "BoltzTraP2, band interpolation and search for valleys (8 atoms, 16 bands, 408 irreducible k-points): 19 s on 4 vCPUs (AMD EPYC).", "Together these used 21 vCPU-minutes."]}}